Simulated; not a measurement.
{"formula": "Nd2Ir3Ge5", "space_group": "Ibam", "property": "electric field gradients and quadrupole couplings", "method": {"name": "r²SCAN", "program": "our DFT code", "known_error": "These runs use's own PAW data, which differ from the ground state's."}, "notes": ["The gradients are for atoms at rest. Vzz is the tensor's principal value of largest size. A coupling is the size of eQVzz/h, for the isotope's tabulated quadrupole moment Q (Stone, IAEA, INDC(NDS)-0833, 2021). A site's number counts its element's sites in the structure's order.", "Spin–orbit coupling is left out, which can move the gradients at and beside Ir. In our tests it moved some heavy elements' by next to nothing, and Bi's in Bi₂Se₃ by over half.", "In our tests on five metals of lanthanides with 4f in the core, each relaxed in both codes, our DFT code's and VASP's gradients at atoms other than the lanthanide and Pt differed by up to a quarter, and small ones and their asymmetries by more.", "Any hyperfine field from the 4f moments of Nd is left out.", "The remaining notes are on the crystal's structure and ground state.", "Nd is calculated as trivalent, with its 4f electrons held in the core, so their moment and levels are left out. Its PAW file is pslibrary's, regenerated with an added f projector that was set by agreement with VASP.", "The ground state's values with spin–orbit coupling are our DFT code's without it, plus the changes that VASP finds in r²SCAN, since our DFT code can't add it with our PAW files that hold 4f electrons in the core."], "caution": "Some of these results are doubtful; see the notes after them.", "values": {"sites": {"Nd": {"Vzz_1e21_V_per_m2": null}, "Ir1": {"Vzz_1e21_V_per_m2": -18.1, "asymmetry": 0.73, "Vzz_axis": "along a", "isotope": "191Ir", "quadrupole_coupling_size_MHz": 357, "highest_NQR_line_MHz": 193}, "Ir2": {"Vzz_1e21_V_per_m2": -6.35, "asymmetry": 0.48, "Vzz_axis": "at 38° to its shortest bond (to Ge)", "isotope": "191Ir", "quadrupole_coupling_size_MHz": 125, "highest_NQR_line_MHz": 65.0}, "Ge1": {"Vzz_1e21_V_per_m2": 5.82, "asymmetry": 0.02, "isotope": "73Ge", "quadrupole_coupling_size_MHz": 27.6, "highest_NQR_line_MHz": 4.6}, "Ge2": {"Vzz_1e21_V_per_m2": 8.97, "asymmetry": 0.93, "isotope": "73Ge", "quadrupole_coupling_size_MHz": 42.5, "highest_NQR_line_MHz": 6.56}, "Ge3": {"Vzz_1e21_V_per_m2": -10.1, "asymmetry": 0.2, "isotope": "73Ge", "quadrupole_coupling_size_MHz": 48.1, "highest_NQR_line_MHz": 7.99}}}, "structure": {"cell": {"a": 10.2, "b": 11.9, "c": 6.095}, "sites": [["Nd", "8j", 0.2289, 0.3678, 0], ["Ir", "4a", 0, 0, 0.25], ["Ir", "8j", 0.1102, 0.6409, 0], ["Ge", "4b", 0.5, 0, 0.25], ["Ge", "8g", 0, 0.2259, 0.25], ["Ge", "8j", 0.1588, 0.1006, 0]], "relaxed_in": "r²SCAN", "starting_structure": "a calculated one from the Materials Project"}, "ground_state": {"method": "r²SCAN", "program": "our DFT code", "energy_above_hull_meV_per_atom": 0, "magnetic_order_without_4f_moments": "none"}, "notes_on_the_results": {"notes": ["In 10²¹ V/m², Vzz comes out as −4.3 (asymmetry 0.59) at Nd. That isn't given as a value, since the 4f electrons are frozen as a round shell, which leaves out their own gradient.", "By Löwdin's projections in our DFT code, Ir1's d orbitals hold 8.06 electrons, and dxy + dx²−y² − (dxz + dyz)/2 − dz² is −0.10, with z along the axis of Vzz; Ir2's d orbitals hold 8.10 electrons, and dxy + dx²−y² − (dxz + dyz)/2 − dz² is +0.05, with z along the axis of Vzz. These counts move charge from anions to cations, so they compare only between sites with like neighbours, and to about 0.03 electron. A positive imbalance makes Vzz more positive, but uneven p orbitals, which aren't counted, often outweigh it.", "The gradient at Ir1 and Ir2 is less sure than the known error says.", "At Ge1, Ge2 and Ge3, a coarser mesh of k-points may change the gradient by up to a quarter, or by 0.04 × 10²¹ V/m² where it is small.", "Where the asymmetry is near 1, Vzz's sign and axis say little."]}, "run_times": {"this_property": ["Our DFT code, r²SCAN single point with electric field gradients (20 atoms, 540 k-points): 2.7 min on 4 vCPUs (Intel Xeon).", "Our DFT code, r²SCAN single point with electric field gradients on a coarser k-mesh as a check (20 atoms, 288 k-points): 53 s on 4 vCPUs (Intel Xeon).", "Our DFT code, r²SCAN single point (20 atoms, 288 k-points): 29 s on 16 vCPUs (AMD EPYC).", "Together these used 22 vCPU-minutes."]}}